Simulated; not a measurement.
{"formula": "CaCdSn", "space_group": "P-62m", "property": "surface energy and work function", "of": {"face": "(1 1 -2 1)", "terminations": ["2 Sn, with 2 Ca at 0.22 Å beneath it as cut", "CdSn, with Ca at 0.44 Å beneath it as cut"]}, "method": {"name": "r²SCAN on a slab", "program": "dft", "known_error": "In our r²SCAN tests, work functions were 0.2 eV too low on average and up to 0.7 (37 faces of 16 crystals), and five elements' mean surface energies within 21% of measurement; compounds' are untested."}, "notes": ["The surface stress is rough: in our test on one face of a metal, it went from 0.8 to 1.9 N/m with the mesh and the thickness.", "The cut breaks 11.2 Ca–Cd (3.41 to 3.68 Å), 8.7 Ca–Sn (3.26 to 3.27 Å), 6.2 Cd–Sn (2.92 to 3.04 Å), 5.0 Ca–Ca (3.96 Å) and 2.5 Cd–Cd (3.35 Å) bonds per nm², for the two new faces together.", "The slab's two sides differ, so its energy and stress are their means, and any pair of numbers is in the order of the terminations.", "The slab is bare and stoichiometric. A learned potential (PET-OMat) chose its cut and starting positions, from which r²SCAN relaxed it, with its middle held. A reconstruction may have been missed, and no other thickness was tried.", "The values leave out spin–orbit coupling.", "The remaining notes are on the crystal's structure and ground state.", "A real form can lie above another if it is made at high pressure or temperature. DFT can also misrank two forms, as r²SCAN puts rutile above anatase, and hcp Co above bcc."], "caution": "The crystal's structure or ground state is in some doubt; see the notes after the results.", "values": {"mean_surface_energy_J_per_m2": 0.72, "work_function_eV": [4.15, 3.61], "mean_tensile_surface_stress_averaged_over_directions_N_per_m": 0.7, "outer_atoms_move_out_from_slab_middle_A": [{"Sn": 0.19}, {"Sn": 0.0, "Cd": -0.22}]}, "structure": {"cell": {"a": 7.664, "c": 4.686}, "sites": [["Ca", "3f", 0.4251, 0, 0], ["Cd", "3g", 0.7478, 0, 0.5], ["Sn", "1a", 0, 0, 0], ["Sn", "2d", "1/3", "2/3", 0.5]], "relaxed_in": "r²SCAN", "starting_structure": "a calculated one from the Materials Project", "slab": {"atoms": 36, "thickness_A": 11.9, "surface_cell": {"a": 8.98, "b": 8.98, "gamma": 95.3}}}, "ground_state": {"method": "r²SCAN", "program": "dft", "energy_above_hull_meV_per_atom": 14, "magnetic_order": "none"}, "notes_on_the_results": {"notes": ["Another cut of this face gives 0.81 J/m², as the mean of its two sides.", "The remaining notes are on the crystal's structure and ground state.", "The crystal lies 14 meV per atom above another structure of this formula, one built by analogy with a form of CaHgSn, in space group P6_3mc."]}, "run_times": {"this_property": ["The learned potential PET-OMat, first guess at the structure, which DFT may not use (9 atoms): 7 s on 4 vCPUs (AMD EPYC).", "The learned potential PET-OMat, screening and relaxations of candidate slabs, 3 runs (at most 112 atoms): from 24 s (1 face) to 4.1 min (11 faces) on 16 vCPUs (AMD EPYC), summing to 5.2 min.", "r²SCAN relaxation in a fixed cell, 6 runs (cell with vacuum): from 23 s (18 atoms, 40 k-points, 5 steps) to 7.5 min (72 atoms, 15 k-points, 7 steps) on 16 vCPUs (AMD EPYC), summing to 13 min.", "r²SCAN single point, 8 runs: from 31 s (27 atoms, 64 k-points, cell with vacuum) to 7.6 min (72 atoms, 28 k-points, cell with vacuum) on 16 vCPUs (AMD EPYC), summing to 16 min.", "r²SCAN single point, 3 runs (9 atoms): from 37 s (896 k-points) to 2.0 min (960 k-points) on 4 vCPUs (AMD EPYC), summing to 4.5 min.", "Together these used 9.4 vCPU-hours.", "These runs were for 6 cuts of its faces together."]}}